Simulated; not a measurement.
{"formula": "Li7P3S11", "space_group": "P-1", "property": "effective masses", "method": {"name": "r²SCAN without spin–orbit coupling or phonons, as the bare bands' conductivity masses, averaged over each edge's carriers at 300 K", "program": "The DFT code and BoltzTraP2 26.3.1", "known_error": "We have no test on bands as narrow as its holes', whose masses depend strongly on the functional, and whose real carriers often hop as small polarons, while in our tests the electrons' masses of 12 semiconductors were 8% off HSE06's."}, "notes": ["A carrier's mass is the harmonic mean over directions.", "The distance to the next band is the least at one k-point, among the states within 0.1 eV of the edge.", "Coordinates of k are in the reciprocal axes of the conventional cell.", "The remaining notes are on the crystal's structure and ground state.", "The gap in r²SCAN is typically 20 to 30% too narrow, by our tests."], "caution": "The crystal's structure or ground state is in some doubt; see the notes after the results.", "structure": {"cell": {"a": 6.293, "b": 12.198, "c": 12.516, "alpha": 107.63, "beta": 102.67, "gamma": 102.26}, "sites": [["Li", "2i", 0.0892, 0.2944, 0.2966], ["Li", "2i", 0.1497, 0.6068, 0.8834], ["Li", "2i", 0.2004, 0.0328, 0.7497], ["Li", "2i", 0.2586, 0.3318, 0.9048], ["Li", "2i", 0.3063, 0.8168, 0.2961], ["Li", "2i", 0.3067, 0.6767, 0.504], ["Li", "2i", 0.4067, 0.1344, 0.1171], ["P", "2i", 0.1443, 0.8331, 0.0578], ["P", "2i", 0.1775, 0.2222, 0.5489], ["P", "2i", 0.5262, 0.5277, 0.7259], ["S", "2i", 0.0843, 0.1895, 0.6827], ["S", "2i", 0.0919, 0.8228, 0.598], ["S", "2i", 0.1457, 0.6758, 0.0856], ["S", "2i", 0.2022, 0.8201, 0.9003], ["S", "2i", 0.1852, 0.5119, 0.2976], ["S", "2i", 0.1672, 0.1403, 0.9442], ["S", "2i", 0.2465, 0.4115, 0.5755], ["S", "2i", 0.3872, 0.9709, 0.1985], ["S", "2i", 0.5181, 0.6857, 0.703], ["S", "2i", 0.4661, 0.5216, 0.8759], ["S", "2i", 0.4321, 0.1574, 0.5164]], "relaxed_in": "r²SCAN", "starting_structure": "a calculated one from the Materials Project"}, "values": {"electron_mass_mₑ": 1.8, "electron_masses_by_direction_mₑ": {"at 23° from the normal to the bc plane": 1.2, "at 12° from [011]": 1.6, "at 13° from [110]": 4.1}, "electron_density_of_states_mass_mₑ": 1.8, "effective_density_of_conduction_states_at_300_K_per_cm3": 6.2e+19, "conduction_bottom_at": "zone-boundary point k = (0.5, 0, 0)", "distance_to_the_next_conduction_band_eV": 0.02, "hole_mass_mₑ": 6.5, "hole_masses_by_direction_mₑ": {"at 22° from a": 3.6, "at 7° from [110]": 7.5, "at 6° from the normal to the ab plane": 20}, "hole_density_of_states_mass_mₑ": 9.0, "effective_density_of_valence_states_at_300_K_per_cm3": 6.8e+20, "valence_top_at": "near k = (−0.48, 0.18, 0.29)", "distance_to_the_next_valence_band_eV": 0.0}, "ground_state": {"method": "r²SCAN", "program": "dft", "energy_above_hull_meV_per_atom": 26, "magnetic_order": "none"}, "notes_on_the_results": {"notes": ["The valence band comes within 0.02 eV of its top at the zone-boundary point k = (0, 0.5, −0.5) too.", "The remaining notes are on the crystal's structure and ground state.", "The crystal's relaxation moved far from the starting structure."]}, "run_times": {"this_property": ["r²SCAN single point with band energies, 7 runs (42 atoms, 12 k-points): from 17 s (bands at 38 k-points) to 81 s (bands at 320 k-points) on 16 vCPUs (AMD EPYC), summing to 6.0 min.", "BoltzTraP2, band interpolation and Boltzmann transport (42 atoms, 12 bands, 591 irreducible k-points): 23 s on 4 vCPUs (Intel Xeon).", "Together these used 97 vCPU-minutes."]}}